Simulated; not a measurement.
{"property": "formation energy and charge levels of a defect in a 2D semiconductor or insulator", "host": "monolayer h-BN (honeycomb)", "formula": "BN", "defect": "an adatom of Nb", "symbol": "Nb_ad", "series": ["Adatoms on monolayer h-BN, with what is put in changing", "Monolayers with Nb as an adatom, with the host changing"], "method": "Plane-wave PAW DFT in our DFT code, on a free-standing monolayer that repeats only in its plane, with no symmetry and no vibrations. r²SCAN+rVV10 made 103 rough relaxations in a cell of 50 sites at one k-point, from different sites, remade bonds, random moves and net spins, and from the lowest neutral shapes among 120 relaxations in a learned potential. The search had no starts from the learned potential PET-MAD. In 3,051 other cases its starts gave a neutral form over 0.1 eV (4% of a typical gap) below the other first starts' in 1.0%, and such a form of another defect in 2.4%. That test covered only neutral states. r²SCAN+rVV10 relaxed the lowest few at each charge in the main cell of 162 sites at Γ, and HSE06, which has no dispersion here, relaxed the lowest few of those, and each charge's shape at the next. r²SCAN+rVV10 also tried HSE06's lowest. rev-vdW-DF2 relaxed only r²SCAN+rVV10's lowest, or failing that HSE06's. Each of these three functionals has its own lattice, which is held. Forces were brought under 0.025 eV/Å. The charges from −2 to +2 were tried. The screened hybrid is a single point on HSE06's structure. It is r²SCAN with a share of exact exchange that follows the sheet's calculated screening, from 18% at short range to 100% at long range. Spin–orbit coupling is only in the values that name it, which are single points with any moment along the normal. Each listed charge's lowest state in the main cell was tested by our DFT code's search for lower electronic states. A charged cell is corrected to a lone defect by our own form of the dielectric-slab correction (after Komsa and others, Phys. Rev. X 4, 031044), with r²SCAN+rVV10's static polarisabilities and the far atoms' potentials. The large cell has 288 sites.", "lab_check_and_known_error": "This kind missed its lab check for levels, sites and ionisation energies, and passed it for the type of doping. The levels were measured by tunnelling in Mo and W dichalcogenides on substrates, while these sheets are free, and are themselves uncertain by 0.1 to 0.35 eV. With spin–orbit shifts added, HSE06's one-electron levels missed 21 measured depths by 0.30 eV on average (14% of the gap, against a mark of 10%), mostly by being shallower, and ordered 87% of clearly different pairs rightly. Its charge transition levels missed 12 by 0.29 eV (15%), the screened hybrid's by 0.27 (14%), and both ordered only 55% rightly. HSE06 had the measured type of doping in 24 of 26 cases, and the site, shape or spin in 10 of 14, some of them measured on thicker crystals, and two hosts' ionisation energies missed by 3% on average. Before doubtful measurements were set aside those were 25 of 29, 10 of 15 and, for three hosts, 6%. No formation energy was checked against a measurement. In r²SCAN+rVV10, and mostly in Mo and W dichalcogenides, a cell about twice as large moved formation energies and levels by 0.02 eV on average (under 1% of the mean energy or gap), though a shallow carrier's can move by 0.2. In that functional VASP repeated 49 formation energies to 0.02 eV on average (0.7% of their mean size), and 99 levels to under 0.01 eV (0.3% of the gap). In 59 cases from across this kind, a search with three times the starts found an HSE06 state that was over 0.1 eV lower (4% of a typical gap) at 10 of 195 charges, by up to 0.85 eV, though at none in a Mo or W dichalcogenide.", "definitions": "A defect counts as named while its guests stay near their sites and no other atom leaves its own by most of a bond. Other defects of the same atoms, such as swaps, weren't searched in full. Charge transition levels are thermodynamic, between the lowest shapes and spins found at each charge, and include the weakly screened energy of charging a sheet in vacuum. Of the band gaps, only the screened hybrid's and G₀W₀'s have that energy too, so a level just beyond another method's edge (a negative depth) can be inside a free sheet's gap. The screened hybrid's depths can be a few tenths of an eV too large, as its gap is mostly wider than G₀W₀'s and lacks spin–orbit coupling. A substrate or a dielectric would narrow the gap, and make donors and acceptors shallower. A carrier spreads over the cell if its mean weight on the outer half of the atoms is over 60% of that on all. A charge that is only such a carrier isn't counted, and a method that doesn't hold a charge has no value for its levels. A defect that is positive at mid-gap acts as a donor, and one that is negative as an acceptor, while a neutral one may still be a deep trap. There two charges are given where a level lies within 0.1 eV, and a neutral defect's spread carrier counts as given up. The screening length is 2π times the in-plane polarisability. One-electron levels are Kohn–Sham eigenvalues above that method's valence band, aligned by the far atoms with no charge correction. They're among the ten bands on either side of the last filled one, less those that spread over the cell. Without spin or spin–orbit coupling each holds two electrons. HSE06's solid reservoirs have r²SCAN+rVV10's cells, which are scaled to its own minimum unless they hold layers, chains or molecules. In a limit that is rich in one of the host's elements, the monolayer sets the other's, and no further compound is considered. A method in which the monolayer is unstable against its elements has no such limits. Heights count from the bent sheet, and nearest atoms are in Å from the defect's middle, with z along the normal. Moments are Hirshfeld's. A small v is a vacancy.", "notes": ["The bottom of this sheet's conduction band is a weakly bound state near the vacuum level, so depths from it are less sure.", "Nb_ad(-1) has another spin within 0.05 eV in HSE06, so its spin is undecided.", "At the charge -2, HSE06 didn't hold a further electron at the defect.", "In HSE06 the charge -1 is stable over less than 0.15 eV, which is within the method's error."], "host_values": {"lattice_constants_Å": {"HSE06": [2.495], "r²SCAN+rVV10": [2.499], "rev-vdW-DF2": [2.509]}, "bonds_in_HSE06_Å": {"B–N": [1.44]}, "band_gap_eV": {"HSE06": 5.67, "screened hybrid": 7.72, "r²SCAN+rVV10": 5.21, "rev-vdW-DF2": 4.36, "r²SCAN+rVV10 with spin–orbit coupling": 5.21, "G₀W₀ from r²SCAN, on HSE06's structure": 7.34}, "valence_band_from_the_vacuum_eV": {"HSE06": -6.57, "screened hybrid": -7.85, "r²SCAN+rVV10": -6.04, "rev-vdW-DF2": -5.97, "r²SCAN+rVV10 with spin–orbit coupling": -6.04}, "static_screening_length_in_r²SCAN+rVV10_Å": 8.6, "formation_energy_eV_per_formula_unit": {"HSE06": -2.67, "r²SCAN+rVV10": -2.69, "rev-vdW-DF2": -2.55}}, "formation_energy_when_neutral_eV": {"from bcc Nb": {"HSE06": 5.6, "r²SCAN+rVV10": 5.83, "rev-vdW-DF2": 6.29, "r²SCAN+rVV10 in the large cell": 5.83}}, "energy_released_as_the_free_neutral_atom_joins_the_sheet_eV": {"HSE06": 0.55, "r²SCAN+rVV10": 0.93, "rev-vdW-DF2": 1.05, "r²SCAN+rVV10 in the large cell": 0.93}, "charge_with_the_Fermi_level_at_mid_gap": {"HSE06": "0", "screened hybrid": "0", "r²SCAN+rVV10": "0", "rev-vdW-DF2": "0"}, "charges_stable_within_the_gap": {"HSE06": [1, 0, -1], "screened hybrid": [2, 1, 0, -1]}, "charge_transition_levels": [{"transition": "(+2/+1)", "from_the_vacuum_eV": {"HSE06": -7.54, "screened hybrid": -7.71, "r²SCAN+rVV10": -7.55, "rev-vdW-DF2": -7.53, "r²SCAN+rVV10 with spin–orbit coupling": -7.55, "r²SCAN+rVV10 in the large cell": -7.55}, "above_the_valence_band_eV": {"HSE06": -0.97, "screened hybrid": 0.14, "r²SCAN+rVV10": -1.51, "rev-vdW-DF2": -1.55, "r²SCAN+rVV10 with spin–orbit coupling": -1.51, "r²SCAN+rVV10 in the large cell": -1.51}, "below_the_conduction_band_eV": {"HSE06": 6.64, "screened hybrid": 7.58, "r²SCAN+rVV10": 6.71, "rev-vdW-DF2": 5.92, "r²SCAN+rVV10 with spin–orbit coupling": 6.71, "r²SCAN+rVV10 in the large cell": 6.71}}, {"transition": "(+1/0)", "from_the_vacuum_eV": {"HSE06": -4.57, "screened hybrid": -4.63, "r²SCAN+rVV10": -4.63, "rev-vdW-DF2": -4.82, "r²SCAN+rVV10 with spin–orbit coupling": -4.62, "r²SCAN+rVV10 in the large cell": -4.62}, "above_the_valence_band_eV": {"HSE06": 1.99, "screened hybrid": 3.21, "r²SCAN+rVV10": 1.42, "rev-vdW-DF2": 1.16, "r²SCAN+rVV10 with spin–orbit coupling": 1.42, "r²SCAN+rVV10 in the large cell": 1.42}, "below_the_conduction_band_eV": {"HSE06": 3.67, "screened hybrid": 4.51, "r²SCAN+rVV10": 3.79, "rev-vdW-DF2": 3.21, "r²SCAN+rVV10 with spin–orbit coupling": 3.79, "r²SCAN+rVV10 in the large cell": 3.79}}, {"transition": "(0/-1)", "caution": "Some of these results are doubtful; see the notes after them.", "from_the_vacuum_eV": {"HSE06": -0.93, "screened hybrid": -0.93, "r²SCAN+rVV10": -1.07, "rev-vdW-DF2": -1.44, "r²SCAN+rVV10 with spin–orbit coupling": -1.07, "r²SCAN+rVV10 in the large cell": -1.09}, "above_the_valence_band_eV": {"HSE06": 5.64, "screened hybrid": 6.92, "r²SCAN+rVV10": 4.97, "rev-vdW-DF2": 4.54, "r²SCAN+rVV10 with spin–orbit coupling": 4.97, "r²SCAN+rVV10 in the large cell": 4.95}, "below_the_conduction_band_eV": {"HSE06": 0.03, "screened hybrid": 0.8, "r²SCAN+rVV10": 0.23, "rev-vdW-DF2": -0.17, "r²SCAN+rVV10 with spin–orbit coupling": 0.23, "r²SCAN+rVV10 in the large cell": 0.26}, "notes_on_the_results": {"caution": ["In HSE06, the screened hybrid, r²SCAN+rVV10, rev-vdW-DF2, r²SCAN+rVV10 with spin–orbit coupling and r²SCAN+rVV10 in the large cell electrons reach far into the cell's vacuum, so that state may not be bound."]}}], "agreement_of_the_methods": "HSE06, r²SCAN+rVV10 and rev-vdW-DF2 agree on the sign of the formation energy from the elements, and span 0.69 eV, or 11% of the largest. HSE06, screened hybrid, r²SCAN+rVV10 and rev-vdW-DF2 agree on its charge at mid-gap. From the vacuum, the 4 functionals' (+2/+1) levels span 0.18 eV, or 3% of HSE06's gap. From the vacuum, the 4 functionals' (+1/0) levels span 0.25 eV, or 4% of HSE06's gap. From the vacuum, the 4 functionals' (0/-1) levels span 0.51 eV, or 9% of HSE06's gap.", "states": [{"charge": 2, "method": "HSE06", "net_spin_μB": 3, "structure": "One Nb lies 1.89 Å from the sheet's middle plane, in a hollow, with 3 N at 2.28 Å and 3 B at 2.47 Å. The sheet bends by 0.2 Å across the cell.", "largest_moments_μB": ["Nb 2.65"], "Bader_charges_e": ["Nb +1.42"], "one_electron_levels_in_the_gap_eV": {"HSE06": ["1.30: up, empty, 85% on Nb, 9% on N, 6% on B", "1.45 (×2): up, empty, 80% on Nb, 14% on N, 7% on B", "4.48 (×2): up, empty, 47% on B, 29% on N, 24% on Nb", "4.99 (×3): up, empty, 55% on B, 31% on N, 14% on Nb", "1.78 (×2): down, empty, 67% on Nb, 18% on B, 16% on N", "1.85: down, empty, 74% on Nb, 15% on N, 12% on B", "2.47 (×3): down, empty, 84% on Nb, 9% on N, 7% on B", "5.03 (×2): down, empty, 51% on B, 25% on Nb, 24% on N", "5.11: down, empty, 65% on B, 31% on N", "5.25: down, empty, 67% on B, 27% on N, 6% on Nb"], "r²SCAN+rVV10 with spin–orbit coupling": ["0.58: empty", "0.64 (×2): empty", "1.05: empty", "1.12: empty", "1.23: empty", "1.69: empty", "1.74: empty", "2.31: empty", "3.75 (×2): empty", "4.27: empty", "4.31 (×2): empty", "4.35 (×2): empty", "4.40: empty", "4.52 (×3): empty"]}, "charge_correction_eV": 3.85, "nearest_atoms": ["Nb 0.00 0.00 2.07", "N 1.23 0.72 0.29", "N 0.00 -1.42 0.28", "N -1.24 0.72 0.29", "B 1.29 -0.74 0.11", "B 0.00 1.50 0.11", "B -1.29 -0.74 0.11"]}, {"charge": 1, "method": "HSE06", "net_spin_μB": 4, "structure": "One Nb lies 2.14 Å from the sheet's middle plane, in a hollow, with 2 N at 2.36 Å and 3 B at 2.41 and 2.78 (×2) Å. The sheet bends by 0.2 Å across the cell.", "largest_moments_μB": ["Nb 3.54", "B 0.08", "B 0.05", "B 0.05", "N 0.05"], "Bader_charges_e": ["Nb +0.85"], "one_electron_levels_in_the_gap_eV": {"HSE06": ["0.17: up, filled, 81% on Nb, 12% on N, 7% on B", "0.21: up, filled, 85% on Nb, 9% on N, 6% on B", "0.79: up, filled, 83% on Nb, 11% on N, 5% on B", "2.87: up, empty, 88% on Nb, 7% on N, 5% on B", "3.20: up, empty, 83% on Nb, 9% on N, 7% on B", "4.67: up, empty, 47% on Nb, 29% on B, 24% on N", "5.45: up, empty, 41% on B, 32% on N, 28% on Nb", "5.59: up, empty, 66% on B, 26% on N, 8% on Nb", "5.64: up, empty, 68% on B, 26% on N, 6% on Nb", "3.55: down, empty, 59% on Nb, 23% on B, 18% on N", "3.89: down, empty, 68% on Nb, 17% on B, 15% on N", "4.15: down, empty, 58% on Nb, 27% on B, 14% on N", "4.41 (×2): down, empty, 79% on Nb, 12% on B, 10% on N", "4.82: down, empty, 79% on Nb, 11% on B, 10% on N"], "r²SCAN+rVV10 with spin–orbit coupling": ["0.11: filled", "0.19: filled", "0.65: filled", "2.06: empty", "2.18: empty", "2.84: empty", "3.35 (×2): empty", "3.60: empty", "3.89: empty", "3.96 (×2): empty", "4.74: empty", "4.87: empty", "4.90: empty", "5.02 (×2): empty", "5.04: empty", "5.08: empty", "5.15 (×3): empty"]}, "charge_correction_eV": 0.98, "nearest_atoms": ["Nb 0.00 0.00 2.28", "N 0.81 0.96 0.27", "N -0.43 -1.18 0.27", "B 0.85 -0.49 0.07", "B -0.45 1.71 0.13", "B -1.71 -0.46 0.13", "N -1.69 0.97 0.05"]}, {"charge": 0, "method": "HSE06", "net_spin_μB": 5, "structure": "One Nb lies 2.43 Å from the sheet's middle plane, in line with a site of N along the normal, with 1 N at 2.35 Å and 3 B at 2.81 Å. The sheet bends by 0.1 Å across the cell.", "largest_moments_μB": ["Nb 4.35", "B 0.09", "B 0.09", "B 0.09", "N 0.07"], "Bader_charges_e": ["Nb +0.20"], "one_electron_levels_in_the_gap_eV": {"HSE06": ["2.36 (×2): up, filled, 82% on Nb, 10% on N, 9% on B", "2.51: up, filled, 81% on Nb, 10% on N, 9% on B", "2.67 (×2): up, filled, 91% on Nb", "4.93: up, empty, 88% on Nb, 7% on B", "5.53 (×2): up, empty, 45% on Nb, 31% on B, 24% on N", "5.20: down, empty, 57% on Nb, 22% on B, 22% on N", "5.60 (×2): down, empty, 52% on B, 26% on Nb, 22% on N"], "r²SCAN+rVV10 with spin–orbit coupling": ["1.94: filled", "2.17: filled", "2.22: filled", "2.54: filled", "2.66: filled", "3.97: empty", "4.81 (×4): empty", "4.86: empty"]}, "nearest_atoms": ["Nb 0.00 0.00 2.57", "N 0.00 0.00 0.22", "B 1.26 0.73 0.17", "B 0.00 -1.46 0.17", "B -1.27 0.73 0.17"]}, {"charge": -1, "method": "HSE06", "net_spin_μB": 6, "structure": "One Nb lies 2.37 Å from the sheet's middle plane, in line with a site of N along the normal, with 1 N at 2.35 Å and 3 B at 2.70 Å. The sheet bends by 0.3 Å across the cell.", "largest_moments_μB": ["Nb 4.77", "B 0.18", "B 0.18", "B 0.18", "N 0.10"], "Bader_charges_e": ["Nb -0.24"], "one_electron_levels_in_the_gap_eV": {"HSE06": ["0.20: up, filled, 88% on N, 12% on B", "3.59: up, filled, 74% on Nb, 13% on B, 12% on N", "3.81 (×2): up, filled, 59% on Nb, 24% on B, 17% on N", "3.99 (×2): up, filled, 91% on Nb, 5% on B", "4.98: up, filled, 91% on Nb, 5% on B", "0.25: down, filled, 87% on N, 13% on B"], "r²SCAN+rVV10 with spin–orbit coupling": ["0.15: filled", "0.23 (×2): filled", "3.07: filled", "3.52 (×2): filled", "3.82: filled", "3.91: filled", "4.58: filled"]}, "charge_correction_eV": 1.09, "nearest_atoms": ["Nb 0.00 0.00 2.63", "N 0.00 0.00 0.27", "B 0.00 -1.45 0.34", "B -1.26 0.72 0.35", "B 1.25 0.72 0.34"], "next_states_found": [{"higher_by_eV": {"HSE06": 0.0}, "net_spin_μB": 4, "structure": "One Nb lies 2.35 Å from the sheet's middle plane, in line with a site of N along the normal, with 1 N at 2.32 Å and 3 B at 2.70 Å. The sheet bends by 0.2 Å across the cell."}]}], "lowest_neutral_shapes_of_the_search": [{"method": "r²SCAN+rVV10, roughly, in the small cell", "above_the_lowest_eV": 0.0, "net_spin_μB": 5, "structure": "One Nb lies 2.39 Å from the sheet's middle plane, in line with a site of N along the normal, with 1 N at 2.34 Å and 3 B at 2.78 Å."}, {"method": "r²SCAN+rVV10, roughly, in the small cell", "above_the_lowest_eV": 0.69, "net_spin_μB": 3, "structure": "One Nb lies 2.05 Å from the sheet's middle plane, in a hollow, with 3 B at 2.21 and 2.68 (×2) Å and 3 N at 2.38 (×2) and 2.80 Å."}, {"method": "r²SCAN+rVV10, roughly, in the small cell", "above_the_lowest_eV": 0.99, "net_spin_μB": 1, "structure": "One Nb lies 1.87 Å from the sheet's middle plane, in a hollow, with 3 B at 2.33 (×2) and 2.43 Å and 3 N at 2.36 (×2) and 2.42 Å."}], "run_times": ["r²SCAN+rVV10 single point in our DFT code (50 atoms): 9 s on 4 vCPUs (AMD EPYC).", "r²SCAN+rVV10 rough relaxations of the search, up to eight in turn, in our DFT code, 24 runs (51 atoms): 93 to 9,246 s each on 4 vCPUs (AMD EPYC 9755).", "relaxations with a learned potential, and not DFT (51 atoms): 3 s on one shared H100.", "r²SCAN+rVV10 single point in our DFT code, 6 runs (162 to 163 atoms): 28 to 284 s each on 16 vCPUs (AMD EPYC, AMD EPYC 9755).", "r²SCAN+rVV10 relaxation in our DFT code, 9 runs (163 atoms): 169 to 6,690 s each on 16 vCPUs (AMD EPYC 9755).", "HSE06 single point in our DFT code (162 atoms): 16 s on one H200.", "HSE06 relaxation in our DFT code, 10 runs (163 atoms): 19 to 63 s each on one H100.", "HSE06 search for a lower electronic state in our DFT code, 4 runs (163 atoms): 34 to 40 s each on one H100.", "r²SCAN+rVV10 search for a lower electronic state in our DFT code, 4 runs (163 atoms): 282 to 381 s each on 16 vCPUs (AMD EPYC 9755).", "screened hybrid single point in our DFT code (162 atoms): 33 s on one H200.", "screened hybrid single point with a search for a lower electronic state in our DFT code, 4 runs (163 atoms): 84 to 111 s each on one H100.", "rev-vdW-DF2 single point in our DFT code (162 atoms): 27 s on 16 vCPUs (AMD EPYC).", "rev-vdW-DF2 relaxation with a search for a lower electronic state in our DFT code, 4 runs (163 atoms): 435 to 1,052 s each on 16 vCPUs (AMD EPYC 9755).", "r²SCAN+rVV10 spin–orbit single point in our DFT code (162 atoms): 14 s on one H200.", "r²SCAN+rVV10 spin–orbit single point with a search for a lower electronic state in our DFT code, 4 runs (163 atoms): 26 to 48 s each on one H100.", "r²SCAN+rVV10 single point in our DFT code (288 atoms): 11 s on one H200.", "r²SCAN+rVV10 relaxation in our DFT code, 4 runs (289 atoms): 16 to 36 s each on one H100."]}